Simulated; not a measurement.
{"title": "Se in place of Ge, by its depth in Cl-covered Ge(110)", "sort": "surface segregation", "process": "epitaxy on Ge from the vapour, or its doping, pretreatment or contamination", "equation": "Se (deep) + Ge (shallow) → Se (shallow) + Ge (deep)", "surface": "Cl-covered Ge(110): unreconstructed. Each dangling bond bears Cl. That layer is crowded, so taking an atom from it also relieves strain.", "series": [{"series": "surface segregation, as the dopant changes (crystal: Ge; face: (110); cover: Cl)", "what_changes": "the dopant", "here": "Se"}, {"series": "surface segregation, as the crystal changes (dopant: Se; face: (110); cover: Cl)", "what_changes": "the crystal", "here": "Ge"}, {"series": "surface segregation, as the face changes (dopant: Se; crystal: Ge; cover: Cl)", "what_changes": "the face", "here": "(110)"}, {"series": "surface segregation, as the cover changes (dopant: Se; crystal: Ge; face: (110))", "what_changes": "the cover", "here": "Cl"}], "method": {"slab": "The slab has 9 atomic layers, and was built at the bulk's r²SCAN+rVV10 lattice constants. Its lowest layer is held, as is the underside's ending of H. The top's reconstruction and cover were chosen, and weren't tested against others. The dopant was relaxed from the lattice's sites, and from those with four neighbours in the lattice also with one bond stretched. No other form, such as an interstitial, was searched for. For this record DFT relaxed all but the 24 held atoms of the slab's 132 (Ge₁₀₇H₁₂SeCl₁₂), in a periodic cell of 12.00 by 11.31 Å at 90° (1.36 nm²) that is 32.5 Å high.", "dft": "Plane-wave PAW DFT in our DFT code, with a cutoff of 510 eV (around which the plane waves fade out), a 2×2 mesh of k-points shifted from Γ by 0.5 and 0.5 of a step, Gaussian smearing of 0.02 eV and a dipole correction. Each gas is one molecule in a box, at the same cutoff. Structures were converged on r²SCAN+rVV10's own forces, to 0.03 eV/Å unless a doubt says otherwise, by our optimiser, in which a learned potential only chooses the next point. Each energy is then a single point with a search for lower electronic states, magnetic ones included. The values in HSE06-D3(BJ), rev-vdW-DF2, RPBE and ωB97M-V are such single points on r²SCAN+rVV10's structures, and not those methods' own minima or saddles. RPBE has no dispersion term, so can put a state that dispersion binds, as it does a large adsorbed molecule, far too high.", "search": "Each slab was relaxed by DFT from the built lattice, with no search for rebuilt forms, so a lower form may exist."}, "known_errors": ["This sort of step missed our check against measurements. Against 6 measured segregation enthalpies on Si(001) and Ge(001), r²SCAN+rVV10 was off by 0.29 eV on average (53% of their mean size), and too low in 4. On the same structures the error was 0.30 eV (53%) in HSE06-D3(BJ), 0.26 eV (47%) in rev-vdW-DF2, 0.28 eV (51%) in RPBE. Of 9 differences over 0.3 eV between those cases, r²SCAN+rVV10 had the right sign in 8, and was off by 0.39 eV (72%) on average. The references are all one laboratory's, from growth that may not have reached equilibrium, and no compound was checked.", "On our structures, mostly of non-metals, VASP's single points repeated 133 of r²SCAN+rVV10's barriers to 0.008 eV on average (1% of their mean size), and 159 reaction energies to 0.012 eV (1%). A finer k-mesh moved such values by under 0.01 eV on average (under 1%), and by 0.17 eV at most.", "Segregation energies can depend more on the k-mesh than that average, where the dopant gives a carrier. A dopant can also give its carrier to the surface's own states, and its energy then needn't have levelled off by the deep reference's layer.", "Energies are electronic ones, extrapolated to no smearing, with no zero-point, thermal or entropy terms and no spin–orbit coupling. They hold for this slab and coverage, and the slab's size wasn't varied for this case."], "doubts": ["Some of these results are doubtful; see the notes after them."], "values": [{"quantity": "segregation energy to the top atomic layer", "definition": "The neutral slab's energy with the Se atom there, less that with it in the sixth atomic layer, so it's negative where the shallower site is favoured. There is one Se atom to 136 Å² of the face, so neither state is the dilute bulk's. In a covered site the Se atom starts bonded to that site's Cl.", "eV": {"r²SCAN+rVV10": -0.9, "HSE06-D3(BJ)": -0.92, "rev-vdW-DF2": -0.9, "RPBE": -1.01}, "agreement": "The slab's 3 methods with dispersion agree on the sign, and span 0.02 eV, or 2% of r²SCAN+rVV10's value. RPBE, without dispersion, has the same sign as r²SCAN+rVV10."}, {"quantity": "segregation energy to the second atomic layer", "definition": "As for the value before, at this site.", "eV": {"r²SCAN+rVV10": -0.97, "HSE06-D3(BJ)": -1.04, "rev-vdW-DF2": -1.19, "RPBE": -1.28}, "agreement": "The slab's 3 methods with dispersion agree on the sign, and span 0.22 eV, or 23% of r²SCAN+rVV10's value. RPBE, without dispersion, has the same sign as r²SCAN+rVV10."}, {"quantity": "segregation energy to the third atomic layer", "definition": "As for the value before, at this site.", "eV": {"r²SCAN+rVV10": -0.29, "HSE06-D3(BJ)": -0.28, "rev-vdW-DF2": -0.55, "RPBE": -0.68}, "agreement": "The slab's 3 methods with dispersion agree on the sign, and span 0.27 eV, or 93% of r²SCAN+rVV10's value. RPBE, without dispersion, has the same sign as r²SCAN+rVV10."}, {"quantity": "segregation energy to the fourth atomic layer", "definition": "As for the value before, at this site.", "eV": {"r²SCAN+rVV10": -0.09, "HSE06-D3(BJ)": -0.05, "rev-vdW-DF2": -0.15, "RPBE": -0.17}, "agreement": "The slab's 3 methods with dispersion agree on the sign, and span 0.10 eV. RPBE, without dispersion, has the same sign as r²SCAN+rVV10."}, {"quantity": "segregation energy to the top atomic layer, with that site's Cl gone to the gas as ½ Cl₂", "definition": "The energy of the slab with a bare Se atom in its top layer and of half a Cl₂ molecule, less that of the wholly covered slab with the Se atom in the sixth atomic layer.", "eV": {"r²SCAN+rVV10": -0.12, "HSE06-D3(BJ)": -0.13, "rev-vdW-DF2": -0.3, "RPBE": -0.89}, "agreement": "The slab's 3 methods with dispersion agree on the sign, and span 0.18 eV, or 150% of r²SCAN+rVV10's value. RPBE, without dispersion, has the same sign as r²SCAN+rVV10."}], "notes": ["HSE06-D3(BJ)'s values are less sure, since the program warned of the state “Se in the top atomic layer, without that site's Cl” (gap may close)."], "states": {"about": "All of these are r²SCAN+rVV10's, unless a key names another method. An atom's number is its place in the cell, and a bonded neighbour is any atom within about 1.3 times the sum of the covalent radii, which at a saddle can be a mere contact. Bader's charges are left out where their basins were doubtful, and on a slab with covalent bonds between like atoms, where their signs can mislead. Löwdin's are on another scale, and are too positive by the electrons that their orbitals miss, as their mean shows. Atoms' moments are Hirshfeld's. A slab's gap and edges are those of the whole thin slab at its k-points, surface states and underside included, so they aren't the material's own. Those points omit Γ, so they can overstate even the slab's gap, and serve only to compare states. Where a molecule has no bound empty level, its LUMO is a state of its box. The dipole is the whole cell's, and is positive where its positive end is on top.", "each": [{"state": "Se in the top atomic layer", "formula": "Ge₁₀₇H₁₂SeCl₁₂", "forms_relaxed_by_dft": 1, "bonded_neighbours_Å": {"Se8": "Cl131 2.39, Ge4 2.51, Ge5 2.51, Ge20 2.66"}, "loewdin_charges_e": {"Se8": 0.34, "mean of all atoms": 0.03}, "gap_eV": {"r²SCAN+rVV10": 1.32, "HSE06-D3(BJ)": 1.68}, "band_edges_from_the_vacuum_eV": {"r²SCAN+rVV10": {"highest_filled": -6.64, "lowest_empty": -5.32}, "HSE06-D3(BJ)": {"highest_filled": -6.88, "lowest_empty": -5.2}}, "dipole_e_Å": -1.5, "positions_Å": "Ge4 2.06 4.34 23.10; Ge5 5.94 4.34 23.10; Se8 4.00 5.81 23.71; Ge20 4.00 6.87 21.26; Cl131 4.00 5.33 26.05"}, {"state": "Se in the second atomic layer", "formula": "Ge₁₀₇H₁₂SeCl₁₂", "forms_relaxed_by_dft": 2, "bonded_neighbours_Å": {"Se20": "Ge32 2.48, Ge23 2.53, Ge22 2.53"}, "loewdin_charges_e": {"Se20": 0.04, "mean of all atoms": 0.03}, "gap_eV": {"r²SCAN+rVV10": 1.07, "HSE06-D3(BJ)": 1.43}, "band_edges_from_the_vacuum_eV": {"r²SCAN+rVV10": {"highest_filled": -6.65, "lowest_empty": -5.57}, "HSE06-D3(BJ)": {"highest_filled": -6.91, "lowest_empty": -5.48}}, "dipole_e_Å": -1.62, "positions_Å": "Se20 4.00 6.96 21.14; Ge22 1.95 8.44 21.12; Ge23 6.05 8.44 21.12; Ge32 4.00 5.63 19.05"}, {"state": "Se in the third atomic layer", "formula": "Ge₁₀₇H₁₂SeCl₁₂", "forms_relaxed_by_dft": 2, "bonded_neighbours_Å": {"Se32": "Ge44 2.48, Ge28 2.54, Ge29 2.54, Ge20 2.80"}, "loewdin_charges_e": {"Se32": 0.06, "mean of all atoms": 0.03}, "gap_eV": {"r²SCAN+rVV10": 0.9, "HSE06-D3(BJ)": 1.2}, "band_edges_from_the_vacuum_eV": {"r²SCAN+rVV10": {"highest_filled": -6.58, "lowest_empty": -5.68}, "HSE06-D3(BJ)": {"highest_filled": -6.8, "lowest_empty": -5.59}}, "dipole_e_Å": -1.67, "positions_Å": "Ge20 4.00 6.79 21.62; Ge28 1.94 4.20 19.20; Ge29 6.06 4.20 19.20; Se32 4.00 5.67 19.05; Ge44 4.00 7.11 17.02"}, {"state": "Se in the fourth atomic layer", "formula": "Ge₁₀₇H₁₂SeCl₁₂", "forms_relaxed_by_dft": 2, "bonded_neighbours_Å": {"Se44": "Ge47 2.59, Ge46 2.59, Ge56 2.61, Ge32 2.70"}, "loewdin_charges_e": {"Se44": 0.04, "mean of all atoms": 0.03}, "gap_eV": {"r²SCAN+rVV10": 0.56, "HSE06-D3(BJ)": 0.74}, "band_edges_from_the_vacuum_eV": {"r²SCAN+rVV10": {"highest_filled": -5.78, "lowest_empty": -5.22}, "HSE06-D3(BJ)": {"highest_filled": -5.84, "lowest_empty": -5.1}}, "dipole_e_Å": -1.44, "positions_Å": "Ge32 4.00 5.57 19.52; Se44 4.00 7.06 17.27; Ge46 1.90 8.57 17.21; Ge47 6.10 8.57 17.21; Ge56 4.00 5.60 15.11"}, {"state": "Se in the sixth atomic layer", "formula": "Ge₁₀₇H₁₂SeCl₁₂", "forms_relaxed_by_dft": 2, "bonded_neighbours_Å": {"Se68": "Ge80 2.60, Ge71 2.61, Ge70 2.61, Ge56 2.65"}, "loewdin_charges_e": {"Se68": 0.03, "mean of all atoms": 0.03}, "gap_eV": {"r²SCAN+rVV10": 0.52, "HSE06-D3(BJ)": 0.7}, "band_edges_from_the_vacuum_eV": {"r²SCAN+rVV10": {"highest_filled": -5.73, "lowest_empty": -5.2}, "HSE06-D3(BJ)": {"highest_filled": -5.76, "lowest_empty": -5.07}}, "dipole_e_Å": -1.45, "positions_Å": "Ge56 4.00 5.55 15.43; Se68 4.00 7.06 13.25; Ge70 1.88 8.58 13.23; Ge71 6.12 8.58 13.23; Ge80 4.00 5.57 11.12"}, {"state": "Se in the top atomic layer, without that site's Cl", "formula": "Ge₁₀₇H₁₂SeCl₁₁", "forms_relaxed_by_dft": 1, "bonded_neighbours_Å": {"Se8": "Ge20 2.48, Ge4 2.50, Ge5 2.50"}, "loewdin_charges_e": {"Se8": 0.06, "mean of all atoms": 0.03}, "moments_muB": {"cell": 0.55}, "gap_eV": {"r²SCAN+rVV10": 0.02, "HSE06-D3(BJ)": 0.08}, "dipole_e_Å": -1.07, "positions_Å": "Ge4 2.02 4.33 23.11; Ge5 5.98 4.33 23.11; Se8 4.00 5.85 23.27; Ge20 4.00 7.07 21.12"}, {"state": "Cl₂ in the gas", "formula": "Cl₂", "bonded_neighbours_Å": {"Cl1": "Cl2 1.99"}, "loewdin_charges_e": {"Cl1": 0.05, "mean of all atoms": 0.05}, "homo_lumo_gap_eV": {"r²SCAN+rVV10": 3.47, "HSE06-D3(BJ)": 4.75}}]}, "notes_on_the_results": {"doubts": ["As DFT relaxed the state “Se in the third atomic layer”, Ge20–Se32 formed.", "In the state “Se in the second atomic layer”, Ge8–Se20 has opened to 3.13 Å, so the dopant doesn't have all of that site's bonds."]}, "run_times": ["r²SCAN+rVV10 relaxation in our DFT code, with the learned potential PET-MAD choosing the steps, 9 runs (132 atoms): 310 to 1,102 s each on 16 vCPUs (AMD EPYC, Intel Xeon).", "r²SCAN+rVV10 single point in our DFT code, with a search for lower electronic states, 9 runs (132 atoms): 257 to 660 s each on 16 vCPUs (AMD EPYC, Intel Xeon, Intel Xeon 6975P-C).", "r²SCAN+rVV10 relaxation in our DFT code, with the learned potential PET-MAD choosing the steps (131 atoms): 583 s on 32 vCPUs (AMD EPYC).", "r²SCAN+rVV10 single point in our DFT code, with a search for lower electronic states (131 atoms): 390 s on 32 vCPUs (AMD EPYC).", "r²SCAN+rVV10 relaxation of a molecule in our DFT code, with the learned potential PET-MAD choosing the steps (2 atoms): 25 s on 8 vCPUs (AMD EPYC).", "r²SCAN+rVV10 single point of a molecule in our DFT code, with a search for lower electronic states (2 atoms): 19 s on 8 vCPUs (AMD EPYC).", "rev-vdW-DF2 single point in our DFT code, with a search for lower electronic states, 5 runs (132 atoms): 335 to 560 s each on 16 vCPUs (AMD EPYC, Intel Xeon).", "RPBE single point in our DFT code, with a search for lower electronic states, 5 runs (132 atoms): 307 to 581 s each on 16 vCPUs (AMD EPYC, Intel Xeon).", "HSE06-D3(BJ) single point in our DFT code, with a search for lower electronic states, 5 runs (132 atoms): 1,059 to 2,489 s each on 32 vCPUs (AMD EPYC, Intel Xeon).", "ωB97M-V single point in our DFT code, with a search for lower electronic states (132 atoms): 4,406 s on 32 vCPUs (AMD EPYC).", "rev-vdW-DF2 single point in our DFT code, with a search for lower electronic states (131 atoms): 313 s on 32 vCPUs (Intel Xeon).", "RPBE single point in our DFT code, with a search for lower electronic states (131 atoms): 488 s on 32 vCPUs (Intel Xeon).", "HSE06-D3(BJ) single point in our DFT code, with a search for lower electronic states (131 atoms): 1,802 s on 60 vCPUs (Intel Xeon).", "rev-vdW-DF2 single point of a molecule in our DFT code, with a search for lower electronic states (2 atoms): 15 s on 8 vCPUs (Intel Xeon).", "RPBE single point of a molecule in our DFT code, with a search for lower electronic states (2 atoms): 8 s on 8 vCPUs (Intel Xeon).", "HSE06-D3(BJ) single point of a molecule in our DFT code, with a search for lower electronic states (2 atoms): 13 s on 8 vCPUs (Intel Xeon).", "ωB97M-V single point of a molecule in our DFT code, with a search for lower electronic states (2 atoms): 32 s on 8 vCPUs (Intel Xeon)."]}